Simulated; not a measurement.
{"formula": "CuNpF6", "space_group": "I4/m", "property": "refractive index and optical absorption", "method": {"name": "r²SCAN by independent particles, moved to HSE06's gap, without excitons, local fields, phonons or spin–orbit coupling", "program": "dft", "known_error": "We have no test on magnets, and in our tests on 54 other crystals with direct gaps over 1.2 eV, it missed the refractive index measured below the gap by 3% on average."}, "notes": ["Spin–orbit coupling, which is left out, splits a partly filled f shell, and may change the gap and this spectrum markedly.", "The onsets share the error of HSE06's gap. We have no test on such magnets, and in our tests on four magnetic dioxides of actinides HSE06 missed the measured gap by 0.3 eV on average.", "The remaining notes are on the crystal's structure and ground state.", "A partly filled 5f shell has several states in r²SCAN, and a calculation can end in one that is up to 0.1 eV per atom above the lowest, with another gap and another ranking of the magnetic orders.", "The ground state's moments on neptunium are the spins alone, without the orbital moments that spin–orbit coupling brings. The real moments on neptunium, and their order, may be quite different, or they may vanish.", "r²SCAN puts the filled 5f levels of neptunium too high and the empty ones too low, so the real gap may be much wider than r²SCAN's, as it was by 1.5 to 2 eV in our tests of three dioxides.", "The ground state's two gaps alone don't show whether spin–orbit coupling has inverted the bands.", "With spin–orbit coupling a gap in r²SCAN is usually too narrow, unless the bands are inverted, so it needn't be nearer the real one than the gap without.", "r²SCAN can choose the wrong magnetic order, or give one to a crystal that really has none."], "caution": "Some of these results are doubtful; see the notes after them.", "values": {"refractive_index_at_long_wavelengths": 1.51, "electronic_permittivity": 2.27, "refractive_index_at_589_nm": 1.53, "refractive_index_at_589_nm_by_polarisation": {"across c": 1.54, "along c": 1.52}, "birefringence_at_long_wavelengths": 0.008, "birefringence_at_589_nm": 0.021, "abbe_number": 25, "onset_of_direct_absorption_at_1_per_μm_eV": 3.69, "onset_above_band_gap_eV": 0.0, "onset_of_direct_absorption_at_10_per_μm_eV": 3.72, "direct_absorption_at_589_nm_per_μm": 0, "efficiency_of_an_ideal_solar_cell_0.5_μm_thick_by_direct_absorption_percent": 0.6}, "structure": {"cell": {"a": 5.666, "c": 8.693}, "sites": [["Cu", "2a", 0, 0, 0], ["Np", "2b", 0, 0, 0.5], ["F", "4e", 0, 0, 0.2567], ["F", "8h", 0.1727, 0.2908, 0]], "relaxed_in": "r²SCAN", "starting_structure": "a calculated one, made by putting other elements into a structure from the Materials Project or the Crystallography Open Database and relaxing it with the learned potential PET-OMat"}, "ground_state": {"method": "r²SCAN", "program": "dft", "energy_above_hull_meV_per_atom": 62, "magnetic_order": "ferrimagnetic"}, "notes_on_the_results": {"notes": ["Every transition is moved up by 2.88 eV, which makes the least direct gap 3.69 eV, as in HSE06. That is also its band gap.", "The transition across r²SCAN's least direct gap is weak: its Kane energy 2|p|²/m is 0.14 eV, as a mean over polarisations (0.22 across c and 0.00 along c). That is summed over the 4 transitions within about 0.03 eV of the lowest. No transition at that point up to 3.0 eV higher has a mean Kane energy of 1 eV. But absorption is strong just above that gap, so the transition across the least direct gap doesn't describe the edge.", "Some polarisation reaches 1 per μm at 3.69 eV, but from 4.36 to 5.04 eV none does, and only at 5.17 eV do they all. By axis, it is first reached at 3.69 eV across c and 5.17 eV along c. In between, the strongest absorption falls back to 0.00 per μm, at 4.63 eV.", "Up to 11 eV, the mean ε₂, smoothed by 0.1 eV, has 7 peaks, of which the lowest in energy and the most prominent are 1.6 at 3.8 eV, 0.83 at 5.8 eV, 1.0 at 6.7 eV and 1.9 at 9.5 eV.", "The shift exceeds the gap that it corrects, so the strength of the absorption near the edge is uncertain. Where that absorption is strong, the index is uncertain too, even at long wavelengths. In a magnet one shift for all transitions is crude, and those within an ion's own shell, which colour many such crystals, are missing. Its magnetic order, with its orbitals, has less symmetry than the given structure, and so adds to any difference between polarisations. Domains, or warmth, would average that part out. With Np, spin–orbit coupling could lower the edge by anything from almost nothing to about 1.2 eV, and no value from this spectrum is corrected for that. If p, d or f levels of Np form a band edge, spin–orbit coupling mixes them, which can brighten a weak or forbidden transition, though not one that parity forbids, and can shrink the spread between polarisations. r²SCAN misplaces the f levels of Np, so the transitions from or to them are unreliable.", "A weaker band lies below the main absorption, and the onset at 1 per μm may be either's.", "The remaining notes are on the crystal's structure and ground state.", "Another structure of this formula, one from OQMD in space group P-1, lies 10 meV per atom below the crystal."]}, "run_times": {"this_property": ["HSE06 single point with band energies, 2 runs (16 atoms, 32 k-points, bands at 1 k-point, spin-polarised): 1.7 to 12 min each on 16 vCPUs.", "PBEsol+U single point, 4 runs (16 atoms, 8 k-points, spin-polarised): 15 s to 3.2 min each on 4 vCPUs (Intel Xeon), summing to 6.7 min.", "PBEsol+U search for the lowest filling of the orbitals (16 atoms, 8 k-points, spin-polarised, light settings): 1.8 min on 4 vCPUs (Intel Xeon).", "r²SCAN single point with independent-particle optics, 2 runs (16 atoms, 150 k-points, spin-polarised): 1.7 min (1 k-point for the optics, 46 empty bands) and 8.6 min (80 empty bands, k·p interpolation between the k-points) on 16 vCPUs (Intel Xeon).", "Together these used 6.9 vCPU-hours."]}}